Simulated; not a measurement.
{"formula": "Sr3Co2NbO9", "space_group": "C2", "property": "magnetic ordering temperature, exchange couplings and magnons", "method": {"name": "r²SCAN linear response, with a classical Monte Carlo", "program": "The DFT code and UppASD 6.0.2"}, "notes": ["These values belong to the calculated collinear order, which may well not be the real one, and another order would have others.", "The spins are turned slightly, with all the electrons free to relax, and the energy is mapped on E = −Σ J e·e over pairs of unit vectors, so a positive J favours parallel spins.", "The response leaves out the U with which the crystal was relaxed.", "The model leaves out anisotropy, which can hold a collinear order against a small gain.", "The Curie–Weiss temperature is much rougher than an ordering temperature, and can have the wrong sign where couplings compete.", "A coupling's neighbours are the number of such pairs that an atom of its first site has, on average.", "With the same couplings, quantum spins S would have mean-field and Curie–Weiss temperatures (S + 1)/S times as large as these classical ones.", "An element's sites are numbered as they come in the structure.", "The remaining notes are on the crystal's structure and ground state.", "In our tests on oxides, the gap in r²SCAN with a U missed measured ones by 0.5 eV on average, and was about as often too wide as too narrow.", "r²SCAN+U can choose the wrong magnetic order, or give one to a crystal that really has none.", "With a U, an order of the d orbitals can distort a crystal far more than it really does."], "caution": "Some of these results are doubtful; see the notes after them.", "structure": {"cell": {"a": 9.607, "b": 5.559, "c": 6.803, "beta": 90.53}, "sites": [["Sr", "2a", 0, 0, 0], ["Sr", "4c", 0.1655, 0.5006, 0.3239], ["Co", "4c", 0.1667, 0.5024, 0.8389], ["Nb", "2b", 0, 0.0051, 0.5], ["O", "2a", 0, 0.4845, 0], ["O", "4c", 0.0824, 0.7708, 0.6727], ["O", "4c", 0.0851, 0.273, 0.6656], ["O", "4c", 0.1669, 0.0114, 0.3352], ["O", "4c", 0.25, 0.2051, 0.9941]], "relaxed_in": "r²SCAN+U (U = 2.3 eV on Co)", "starting_structure": "a calculated one from the Alexandria database"}, "values": {"neel_temperature_K": null, "mean_field_temperature_K": null, "curie_weiss_temperature_K": 220, "model_keeps_the_order": false, "magnon_bandwidth_meV": null, "mean_spins_with_what_they_induce_μB": {"Co": 3.34}, "chief_couplings": [{"pair": "Co–Co", "distance_Å": 3.88, "neighbours": 2, "spins": "opposed", "J_meV": -1.4}, {"pair": "Co–Co", "distance_Å": 3.9, "neighbours": 1, "spins": "parallel", "J_meV": 74.9}, {"pair": "Co–Co", "distance_Å": 5.55, "neighbours": 2, "spins": "opposed", "J_meV": -6.4}, {"pair": "Co–Co", "distance_Å": 5.55, "neighbours": 4, "spins": "half opposed", "J_meV": -0.9}, {"pair": "Co–Co", "distance_Å": 5.59, "neighbours": 1, "spins": "parallel", "J_meV": -2.1}, {"pair": "Co–Co", "distance_Å": 5.63, "neighbours": 2, "spins": "opposed", "J_meV": 0.9}]}, "ground_state": {"method": "r²SCAN+U", "program": "dft", "energy_above_hull_meV_per_atom": 36, "magnetic_order": "antiferromagnetic"}, "notes_on_the_results": {"notes": ["In this calculation it is an insulator, with a gap of 0.51 eV. That is judged on a k-mesh, between whose points so narrow a gap may close. The moments on O5 (0.26 μB) and O3 (0.12 μB) count as induced, and not as spins. Induced moments are by Hirshfeld's partitioning.", "All of one atom's couplings add up to: Co +89.6 meV. In such a sum each counts as positive where it favours this order. The model fades them out between 7 and 14 Å, and each sum is of the faded ones, though the chief couplings are given whole. In the model, parallel spins lie 16 meV per spin above this order, with the structure held.", "Cooled in UppASD, the model ends in another collinear order, 1.2 meV per spin below this order. That gain is 2.5% of the cooled state's energy. In that state the Co–Co pairs at 5.59 Å that are parallel in this order have a mean cosine of −1.00, and the Co–Co pairs at 7.93 Å that are parallel in this order have a mean cosine of −1.00.", "In a classical Monte Carlo (UppASD) the cooled state orders at 79 K, against 356 K in mean field. Since that state isn't the collinear order that was calculated, neither of its temperatures is given as a value.", "The response is on a k-mesh of 80 points, with a smearing of 0.05 eV.", "The remaining notes are on the crystal's structure and ground state.", "The crystal's relaxation began in space group P-3m1 with 15 atoms in the primitive cell, and didn't keep that symmetry."]}, "run_times": {"this_property": ["r²SCAN single point (30 atoms, 48 k-points, spin-polarised, light settings): 31 s on 16 vCPUs (AMD EPYC).", "r²SCAN single point with exchange couplings (30 atoms, 80 k-points, spin-polarised): 21 min on 16 vCPUs (Intel Xeon).", "UppASD, classical Heisenberg Monte Carlo temperature scan with the model's ground state (4 spins and 236 couplings per cell, supercells of some thousands of spins): 3.3 min on 2 vCPUs (AMD EPYC).", "Together these used 5.7 vCPU-hours."]}}